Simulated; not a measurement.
{"formula": "La2NiIr3Sb4", "space_group": "P-4m2", "property": "Mössbauer parameters", "of": {"nucleus": "193Ir"}, "method": {"name": "r²SCAN", "program": "dft", "known_error": "These runs use's own PAW data, which differ from the ground state's."}, "notes": ["Spin–orbit coupling is left out, which can move the gradients at and beside Ir and Sb. In our tests it moved some heavy elements' by next to nothing, and Bi's in Bi₂Se₃ by over half."], "structure": {"cell": {"a": 4.593, "c": 10.29}, "sites": [["La", "2g", 0, 0.5, 0.2435], ["Ni", "1a", 0, 0, 0], ["Ir", "1b", 0.5, 0.5, 0], ["Ir", "2g", 0, 0.5, 0.6214], ["Sb", "1c", 0.5, 0.5, 0.5], ["Sb", "1d", 0, 0, 0.5], ["Sb", "2g", 0, 0.5, 0.8753]], "relaxed_in": "r²SCAN", "starting_structure": "a calculated one from the Alexandria database"}, "values": {"sites": {"Ir1": {"isomer_shift_mm_per_s": -0.73, "quadrupole_splitting_mm_per_s": -1.22, "Vzz_1e21_V_per_m2": -7.94, "asymmetry": 0, "Vzz_axis": "along c"}, "Ir2": {"isomer_shift_mm_per_s": 0.0, "quadrupole_splitting_mm_per_s": -0.89, "Vzz_1e21_V_per_m2": -5.72, "asymmetry": 0.29, "Vzz_axis": "along c (towards a neighbouring Sb)"}}, "mean_isomer_shift_mm_per_s": -0.24}, "ground_state": {"method": "r²SCAN", "program": "dft", "energy_above_hull_meV_per_atom": 26, "magnetic_order": "none"}, "notes_on_the_results": {"notes": ["The parameters are for atoms at rest. Velocities are for the γ ray of 73 keV. The splitting has the sign of eQVzz, for the ground level's tabulated quadrupole moment Q of +751 mb (Stone, IAEA, INDC(NDS)-0833, 2021). A site's number counts its element's sites in the structure's order.", "By Löwdin's projections in the DFT code, Ir1's d orbitals hold 8.28 electrons, and dxy + dx²−y² − (dxz + dyz)/2 − dz² is −0.07, with z along the axis of Vzz; Ir2's d orbitals hold 8.25 electrons, and dxy + dx²−y² − (dxz + dyz)/2 − dz² is −0.13, with z along the axis of Vzz. These counts move charge from anions to cations, so they compare only between sites with like neighbours, and to about 0.03 electron. A positive imbalance makes Vzz more positive, but uneven p orbitals, which aren't counted, often outweigh it.", "The isomer shift is against Ir metal, from the density at the nucleus by a straight line that is fitted to the measured shifts of 7 sites. So few sites make the known error itself unsure, and five of them are complex ions, which we calculated in salts of our own choice."]}, "run_times": {"this_property": ["r²SCAN single point with electric field gradients (10 atoms, 1,800 k-points): 2.3 min on 4 vCPUs (Intel Xeon).", "r²SCAN single point with electric field gradients on a coarser k-mesh as a check (10 atoms, 968 k-points): 73 s on 4 vCPUs (Intel Xeon).", "r²SCAN single point (10 atoms, 432 k-points): 44 s on 4 vCPUs (AMD EPYC).", "Together these used 17 vCPU-minutes."]}}